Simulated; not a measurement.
{"formula": "FrLiCdPo2", "space_group": "I-4m2", "property": "effective masses", "method": {"name": "r²SCAN+rVV10 without spin–orbit coupling or phonons, as the bare bands' conductivity masses, averaged over each edge's carriers at 300 K", "program": "The DFT code and BoltzTraP2 26.3.1", "known_error": "In our tests on two lead chalcogenides, of whose gaps spin–orbit coupling takes much, masses without it were about four times the measured ones or more."}, "notes": ["A carrier's mass is the harmonic mean over directions.", "The distance to the next band is the least at one k-point, among the states within 0.1 eV of the edge.", "The remaining notes are on the crystal's structure and ground state.", "Nearly all the compounds of Fr and Po from which the hull is built are copies of like elements' compounds, so a missing competing phase is likelier than usual.", "The ground state's two gaps alone don't show whether spin–orbit coupling has inverted the bands.", "Without spin–orbit coupling, the gap in r²SCAN+rVV10 of a compound of Pb, Bi or Po can be far wider than the real one, as it is in PbTe and Bi₂Te₃.", "With spin–orbit coupling a gap in r²SCAN+rVV10 is usually too narrow, unless the bands are inverted, so it needn't be nearer the real one than the gap without."], "caution": "Some of these results are doubtful; see the notes after them.", "structure": {"cell": {"a": 4.752, "c": 16.031}, "sites": [["Fr", "2a", 0, 0, 0], ["Li", "2c", 0, 0.5, 0.25], ["Cd", "2d", 0, 0.5, 0.75], ["Po", "4e", 0, 0, 0.3584]], "relaxed_in": "r²SCAN+rVV10", "starting_structure": "a guess, made by putting other elements into another crystal's structure, with its cell estimated from like compounds, by learned potentials and a fit to DFT's volumes"}, "values": {"electron_mass_mₑ": 0.11, "electron_masses_by_direction_mₑ": {"in the ab plane": 0.12, "along c": 0.1}, "electron_density_of_states_mass_mₑ": 0.11, "effective_density_of_conduction_states_at_300_K_per_cm3": 8.9e+17, "conduction_bottom_at": "Γ", "distance_to_the_next_conduction_band_eV": 1.7, "hole_mass_mₑ": 1.1, "hole_masses_by_direction_mₑ": {"in the ab plane": 1.2, "along c": 0.9}, "hole_density_of_states_mass_mₑ": 1.5, "effective_density_of_valence_states_at_300_K_per_cm3": 4.8e+19, "valence_top_at": "Γ", "distance_to_the_next_valence_band_eV": 0.0}, "ground_state": {"method": "r²SCAN+rVV10", "program": "dft", "energy_above_hull_meV_per_atom": 0, "magnetic_order": "none"}, "notes_on_the_results": {"notes": ["Spin–orbit coupling, which is left out, takes much of HSE06's gap, so the real masses may be far from these, and even several times lighter.", "Spin–orbit coupling may invert these bands, which would make these masses false."]}, "run_times": {"this_property": ["r²SCAN+rVV10 single point with band energies, 4 runs (5 atoms, 75 k-points): from 27 s (bands at 38 k-points) to 56 s (bands at 108 k-points) on 4 vCPUs (Intel Xeon), summing to 2.7 min.", "r²SCAN+rVV10 single point with band energies, 3 runs (5 atoms, 75 k-points): from 20 s (bands at 249 k-points) to 33 s (bands at 320 k-points) on 16 vCPUs (Intel Xeon), summing to 85 s.", "BoltzTraP2, band interpolation and Boltzmann transport (5 atoms, 4 bands, 501 irreducible k-points): 12 s on 4 vCPUs (AMD EPYC).", "Together these used 34 vCPU-minutes."]}}